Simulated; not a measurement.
{"formula": "K2Ge(IO3)6", "space_group": "R-3", "property": "point defect", "of": {"defect": "N on O's site", "site": ["O", "18f", 0.0794, 0.1556, 0.1013]}, "method": {"name": "r²SCAN supercell at one k-point, searched from several starting structures in PBEsol, corrected for its size, and set against HSE06's band edges", "program": "VASP 6.6.1, with our DFT code for the band edges and the permittivity, and pydefect 0.10.1 for the correction", "known_error": "Twenty-four acceptors' levels were 0.26 eV from measured ones on average, and mostly too deep; formation energies were 0.5 eV off for Schottky and Frenkel pairs, nearly all in halides, and a like calculation of neutral oxygen vacancies was 0.8 eV off."}, "notes": ["The remaining notes are on the crystal's structure and ground state.", "The gap in r²SCAN is typically 20 to 30% too narrow, by our tests."], "caution": "Some of these results are doubtful; see the notes after them.", "values": {"host_band_gap_eV": 4.53, "stable_charges": null, "transition_levels": [{"charges": "+3/+2", "above_valence_band_eV": 1.16, "below_conduction_band_eV": 3.37}, {"charges": "+2/+1", "above_valence_band_eV": null, "below_conduction_band_eV": null}, {"charges": "+1/0", "above_valence_band_eV": null, "below_conduction_band_eV": null}, {"charges": "0/-1", "above_valence_band_eV": 1.83, "below_conduction_band_eV": 2.7}], "formation_energy_with_fermi_level_at_valence_band_top_eV": {"+3": 1.16, "+2": 2.32, "+1": null, "0": 5.77, "-1": 7.6}, "formation_energy_with_fermi_level_in_mid_gap_eV": 5.34, "growth_for_these_energies": {"chemical_potentials_from_elements_at_0_K_eV": {"N": -1.35, "O": 0.0}, "in_equilibrium_with": ["solid GeO₂ from the Materials Project", "solid KIO₃ from the Materials Project", "solid KNO₃ from the Materials Project"]}, "unpaired_electrons": {"+3": 0, "+2": 1, "+1": 0, "0": 1, "-1": 0}, "capture_of_a_carrier": {"charge_before": 0, "captures": "electron", "zero_phonon_line_eV": 2.7, "relaxation_energy_eV": 1.23, "mean_phonon_energy_meV": 48, "huang_rhys_factor": 25.6, "classical_barrier_to_nonradiative_capture_eV": 0.43, "emission_peak_if_radiative_eV": 1.46, "emission_width_at_300_K_eV": 0.67}}, "structure": {"cell": {"a": 11.167, "c": 11.394}, "sites": [["K", "6c", 0, 0, 0.3244], ["Ge", "3a", 0, 0, 0], ["I", "18f", 0.0208, 0.4104, 0.7742], ["O", "18f", 0.0532, 0.5716, 0.3611], ["O", "18f", 0.0641, 0.5362, 0.1205], ["O", "18f", 0.0794, 0.1556, 0.1013]], "relaxed_in": "r²SCAN", "starting_structure": "a measured one from the Crystallography Open Database"}, "ground_state": {"method": "r²SCAN", "program": "our DFT code", "energy_above_hull_meV_per_atom": 0, "magnetic_order": "none"}, "notes_on_the_results": {"notes": ["Charges from +3 to −1 were calculated, in a supercell of 54 atoms whose images lie 10.0 Å apart. There, at one mean-value k-point, away from Γ, VASP relaxed 19 defect structures with PBEsol, and then, with r²SCAN, the best at each charge that the defect held. A relaxation stops, often at its first step in the second functional, once it is predicted to gain under 4 meV more in the first or 8 meV in the second, and that gain is counted. One that runs out of steps may have up to 50 meV left. The size correction (after Kumagai and Oba) uses a static permittivity of 11.4 to 13.1 by axis. Of three sites it is on the one that is lowest at a charge of −1, by 0.06 and 0.23 eV in PBEsol. Its other charges were started only there, and on another site its levels may differ.", "Aligned by the mean electrostatic potential, HSE06's valence-band top lies 0.61 eV below r²SCAN's, and its conduction-band bottom 0.28 eV above r²SCAN's, whose gap is 3.64 eV with the supercell's settings. These values leave out spin–orbit coupling, which narrows the ground state's gap by 0.05 eV. Unless it is said below, a deep level stays put while those edges move, so its depth changes by that edge's shift.", "At a charge of −1, it has 1 I at 1.86 Å and 1 Ge at 1.88 Å, where O had 1 Ge at 1.90 Å and 1 I at 1.90 Å. At a charge of 0, with one unpaired electron and 72% of the atoms' spin on one N, it has 1 Ge at 1.94 Å and 1 I at 1.98 Å, where O had 1 Ge at 1.90 Å and 1 I at 1.90 Å. At a charge of +2, with one unpaired electron and 91% of the atoms' spin on one N and one O, it has 1 O at 1.29 Å and 1 Ge at 2.07 Å, where O had 1 Ge at 1.90 Å and 1 I at 1.90 Å (of which 1 I is now 2.14 Å away), and lies 0.6 Å off the site, and one O atom has moved 1.1 Å towards the defect's site. At a charge of +3, it has 1 O at 1.21 Å, where O had 1 Ge at 1.90 Å and 1 I at 1.90 Å (of which 1 Ge is now 2.15 Å away and 1 I is now 2.36 Å away), and lies 0.9 Å off the site, and one O atom has moved 1.2 Å towards the defect's site.", "By these energies the crystal can't form from I₂ and O₂ at 1000 K and 1 bar (−1.06 eV for I and −1.10 eV for O), so the growth that needs the least of those gases is taken, whether or not it is the best.", "At a charge of 0 the defect can capture an electron from the conduction-band bottom, which frees 2.70 eV. The atoms then move, by 3.8 amu^½ Å in mass-weighted distance, and give 1.23 eV to phonons, so the emission peaks at 1.46 eV. Of that relaxation, 0.37 eV is the correction for the cell's size, mostly for the ions' polarisation beyond it. The motion and its forces are only those within the cell. By the forces that set off that motion, the phonons' mean energy is 48 meV, and so the Huang–Rhys factor is 26. That makes the band 0.57 eV wide at half its height in the cold, and 0.67 eV at 300 K. The two states' parabolas cross 0.43 eV up, which is the classical barrier to capture without light. Any error in HSE06's gap passes into these energies. Stiff modes rule the phonons' mean energy, so the Huang–Rhys factor is a lower bound. The electron is taken from its band's edge, though by this method it first traps itself in this crystal, by 0.90 eV, which would lower the zero-phonon line by as much. In our tests in GaN, this method's emission peaks were 0.15 to 0.9 eV too low.", "The closed shell at a charge of +1 came out unstable beside a stable open one, from whose structure it wasn't started. So a lower form or spin of it may have been missed, and its energy and levels aren't settled.", "These numbers aren't settled, and are only for information. The charges that came out stable are +3, +2, 0 and −1. With the Fermi level at the valence-band top, the formation energy came out at 4.34 eV at a charge of +1. Counted from the valence-band top, the runs put the level (+2/0) at 1.73 eV.", "Its structure at a charge of +1 isn't described here, and may differ by bonds that are broken or made. Only the nearest neighbours are listed, so longer bonds may be left out. HSE06 often makes so wide a gap too narrow, by a few tenths of an eV or, in the widest, by over 2 eV, so levels may lie further from one edge or both than is given, and one just inside the true gap may be missed. The edges' error also passes into the formation energies of charged states, and of those with a shallow or localised carrier."]}, "run_times": {"this_property": ["Our DFT code, HSE06 single point with band energies (27 atoms, 3×3×3 k-mesh, bands at 2 k-points): 2.0 min on 16 vCPUs (Intel Xeon).", "Our DFT code, r²SCAN single point with band energies (27 atoms, 54 k-points, bands at 4 k-points): 11 s on 16 vCPUs (Intel Xeon).", "Our DFT code, r²SCAN DFPT Γ-point phonons, permittivity and Born charges with their ground state (27 atoms, 3×3×3 k-mesh, further k-points of its own for the field's response): 81 s on 16 vCPUs (Intel Xeon).", "pydefect, finite-size charge corrections, 23 runs: 1 to 3 s each on 4 vCPUs, summing to 41 s.", "Its runs, timed or not, include those on the perfect crystal, and any on an element, but not those behind its hull of competing phases."]}}